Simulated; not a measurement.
{"formula": "Mg30AlVO32", "space_group": "P4/mmm", "property": "band gap and magnetic moments under pressure", "method": {"name": "r²SCAN+U (U = 1 eV on V), from cells of slightly less and more volume with the shape and atoms relaxed, at 0 K", "program": "dft", "known_error": "In our tests of r²SCAN on nine mostly stiff crystals without moments, the gap's dE/d ln V was on average 1.0 eV from the measured one and its dE/dP 7 meV per GPa, though a soft crystal's error per GPa can be many times that, and those tests say nothing of a magnet's slopes."}, "notes": ["The remaining notes are on the crystal's structure and ground state.", "In our tests on oxides, the gap in r²SCAN with a U missed measured ones by 0.5 eV on average, and was about as often too wide as too narrow.", "r²SCAN+U can choose the wrong magnetic order, or give one to a crystal that really has none."], "caution": "The crystal's structure or ground state is in some doubt; see the notes after the results.", "values": {"gap_slope_with_pressure_meV_per_GPa": 7.5, "gap_slope_with_log_volume_eV": -1.24, "least_direct_gap_slope_with_log_volume_eV": null, "log_moment_slope_with_log_volume": -0.24, "hydrostatic_bulk_modulus_GPa": 164}, "structure": {"cell": {"a": 8.39, "c": 8.509}, "sites": [["Mg", "1a", 0, 0, 0], ["Mg", "1b", 0, 0, 0.5], ["Mg", "2e", 0, 0.5, 0.5], ["Mg", "2f", 0, 0.5, 0], ["Mg", "4j", 0.2495, 0.2495, 0], ["Mg", "4k", 0.2504, 0.2504, 0.5], ["Mg", "8s", 0.2502, 0, 0.2506], ["Mg", "8t", 0.2512, 0.5, 0.2508], ["Al", "1c", 0.5, 0.5, 0], ["V", "1d", 0.5, 0.5, 0.5], ["O", "2g", 0, 0, 0.249], ["O", "2h", 0.5, 0.5, 0.2116], ["O", "4i", 0, 0.5, 0.247], ["O", "4l", 0.2511, 0, 0], ["O", "4m", 0.2493, 0, 0.5], ["O", "4n", 0.2577, 0.5, 0], ["O", "4o", 0.2424, 0.5, 0.5], ["O", "8r", 0.2502, 0.2502, 0.2495]], "relaxed_in": "r²SCAN+U (U = 1 eV on V)", "starting_structure": "a calculated one from the Materials Project"}, "ground_state": {"method": "r²SCAN+U", "program": "dft", "energy_above_hull_meV_per_atom": 54, "band_gap_eV": 0.31, "magnetic_order": "antiferromagnetic"}, "notes_on_the_results": {"notes": ["With 1% less and more volume (steps of 0.01 in ln V), and the shape and atoms relaxed, in the same magnetic order, the pressure changes by +1.68 and −1.61 GPa, which is a bulk modulus of 164 GPa. Each 1% of volume changes a by 0.33% and c by 0.35%.", "The r²SCAN+U gap changes by +13 meV when squeezed and by −12 meV when stretched, so dE/d ln V is −1.24 eV and dE/dP is 7.5 meV per GPa.", "The least direct gap is given no slope, since the cell folds the bands of a smaller one.", "The integral of the spin density's size, which is 0.06 μB per atom, changes by +0.23% when squeezed and by −0.25% when stretched, so d ln m/d ln V is −0.24.", "The remaining notes are on the crystal's structure and ground state.", "The lowest calculated mixture of competing phases rests on the fitted energy of V, with which that metal's compounds are usually off by 0.1 eV for each of its atoms, and seldom by over 0.3. Alloys and other metal-rich compounds of V are left out in r²SCAN+U, and one of them might lower the mixture."]}, "run_times": {"this_property": ["r²SCAN+U relaxation in a fixed cell, 5 runs (128 atoms, 75 k-points, spin-polarised): from 3.8 min (4 steps) to 8.0 min (3 steps) on 16 vCPUs (Intel Xeon), summing to 26 min.", "r²SCAN+U single point with band energies, 3 runs (128 atoms, 75 k-points, bands at 12 k-points, spin-polarised): 95 s to 3.4 min each on 16 vCPUs, summing to 7.9 min.", "Together these used 9.1 vCPU-hours."]}}